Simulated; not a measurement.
{"formula": "PbRuO3", "space_group": "Pnma", "property": "magnetic ground state among collinear orders", "method": {"name": "r²SCAN", "program": "dft", "known_error": "On oxides and halides that come out as metals without a U in our tests, it told rightly whether a magnet has a net moment or is an antiferromagnet in 25 of 44, and gave moments to 32 of 38 that have no magnetic order. Its competing phases and elements may have used one too. Put on one zero, their energies agreed within 0.13 meV per atom in nine of ten, but about one magnetic run in fifty ended in another state."}, "notes": ["The moments are spins alone, and a site's is that within a sphere whose radius is about 0.4 of its atom's shortest bond. That holds only a third to three quarters of a 4d or 5d ion's spin.", "A label such as O1 counts that element's sites, in the structure's order.", "The values with spin–orbit coupling rest on a further run, with no atom moved and the spins started along c. All the others leave it out.", "Without a U, r²SCAN can turn an insulating oxide or halide with moments into a metal.", "The magnetic orders were compared without spin–orbit coupling, which is strong on Ru, and can change which is lowest.", "r²SCAN can give a metal moments that are too large, or that the real one lacks, and can choose the wrong order."], "caution": "Some of these results are doubtful; see the notes after them.", "structure": {"cell": {"a": 5.58, "b": 7.862, "c": 5.642}, "sites": [["Pb", "4c", 0.0124, 0.25, 0.4928], ["Ru", "4a", 0, 0, 0], ["O", "4c", -0.0035, 0.25, 0.9383], ["O", "8d", 0.2305, 0.5353, 0.7308]], "relaxed_in": "r²SCAN", "starting_structure": "a calculated one from the Materials Cloud three-dimensional crystals database, as copied in the data set Massive Atomic Diversity"}, "values": {"magnetic_order": "ferromagnetic", "kind_of_order_is_decided_in_this_method": true, "net_moment_μB_per_formula_unit": 2.0, "magnetisation_T": 0.38, "site_moments_μB": {"Ru": 1.11, "O1": 0.19, "O2": 0.16}, "spin_polarisation_at_fermi_level_percent": -96, "whole_band_gap_of_the_insulating_spin_eV": 0.41, "with_spin_orbit": {"sizes_of_spin_moments_μB": {"Ru": 1.1, "O": 0.17}, "net_spin_moment_μB_per_formula_unit": 1.99}, "without_it_on_the_same_k_points": {"sizes_of_spin_moments_μB": {"Ru": 1.11, "O": 0.17}, "net_spin_moment_μB_per_formula_unit": 2.0}, "list_of_orders": [{"order": "parallel spins", "energy_meV_per_magnetic_atom": 0}, {"order": "spins opposed in none of the Ru–Ru pairs at 3.93 Å, 1/4 at 3.97 Å and half at 5.64 Å", "energy_meV_per_magnetic_atom": 24}, {"order": "spins opposed in half of the Ru–Ru pairs at 3.93 Å, none at 3.97 Å and none at 5.64 Å", "energy_meV_per_magnetic_atom": 30}, {"order": "spins opposed in none of the Ru–Ru pairs at 3.93 Å, half at 3.97 Å and none at 5.64 Å", "energy_meV_per_magnetic_atom": 44}, {"order": "spins opposed in all of the Ru–Ru pairs at 3.93 Å, all at 3.97 Å and none at 5.64 Å (0.9 μB on Ru)", "energy_meV_per_magnetic_atom": 142}]}, "ground_state": {"method": "r²SCAN", "program": "dft", "energy_above_hull_meV_per_atom": 103}, "notes_on_the_results": {"notes": ["By their coarse meshes of k-points, the list's energies can be several meV off.", "The polarisation is averaged over about 0.1 eV, and is negative since it favours the minority spin.", "Another structure of this formula, one built by analogy with a form of PbOsO₃, in space group Fd-3m, lies 37 meV per atom below the crystal.", "The pairs that O bridges at over 140° are Ru–O–Ru at 3.93 Å (160°) and 3.97 Å (162°).", "This is the lowest state found from 18 collinear starts. The list's distances and energies, per Ru, are from rougher runs with fewer k-points, on the structure relaxed from parallel spins. With the two compared states relaxed and with the full k-points, the best other state of short period (spins opposed in none of the pairs at 3.93 Å, half at 3.97 Å and all at 5.64 Å) lies 30 meV per Ru higher. An order that turns over less often, as with two layers up and two down, or unevenly, as with one spin in four, lies closer to parallel spins, at +17.8 meV per Ru with the full k-points, but isn't counted as the best other state. At least one more order whose period is longer than the shortest in its direction lies closer too, and isn't counted either. The list leaves out further states, from +44 up.", "The best other state, which lay at +47 meV per Ru in the rougher runs, has relaxed into a structure that differs from the ground state's by a strain of up to 1.5% and shifts of up to 0.17 Å. A start with parallel spins that is relaxed from there reaches no clearly lower form.", "It is a half-metal, with its gap in the majority spin."]}}